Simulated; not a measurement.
{"film": "amorphous In–Ga–Zn oxide (In:Ga:Zn = 5:1:3)", "defect": "none", "method": "Plane-wave PAW DFT in VASP 6.6.1, with the potentials In_d, Ga_d_GW, Zn, O and H, at 450 eV, in a periodic amorphous cell of about 72 metal atoms, made self-consistent at the one k-point (¼, ¼, ¼). Each run begins with a rough one in PBEsol, which in a charged cell gives a BRMIX warning, as it starts from neutral atoms. Every run is a single point at a structure that r²SCAN relaxed in our DFT code, in a cell that a learned potential had quenched. The O K edge is the absorption of X-rays by one O's 1s electron, in the dipole approximation, as the mean of three polarisations. The cell is made self-consistent, without spin, with a whole 1s electron or half of one taken from that O and from the cell, in the meta-GGA r²SCAN or LAK. With that density held, the empty levels are found at four special k-points. A line's energy is its level, plus the cost in total energy of the whole hole in the same functional, plus one constant for each method, which puts crystalline ZnO's highest peak at 537.6 eV, the median of seven published spectra, which span 1.1 eV. Lines are Gaussians, 1 eV wide at half height, and there are no vibrations or excitations of a second electron. Everything is for 528 to 548 eV. The edge is where the cross-section first reaches 0.25 Mb, the mean energy is weighted by it, and a peak is a maximum that stands out by 3% of the highest. An initial-state shift is the depth of r²SCAN's 1s level with no hole, less the mean in the perfect cell. The O were drawn at random. In, Ga and Zn count as bonded to O within 2.65, 2.35 and 2.5 Å, and to H within 2.45, 2.2 and 2.25, and H to O within 1.3.", "film's_making": "The film is modelled by 6 cubic, periodic and stoichiometric cells of 168 atoms, with no surface and no hydrogen of their own. A learned potential cooled each from a melt, at 10 K/ps from 1,900 to 700 K, at no pressure. 2 more of this film's cells were dropped for beginning to crystallise. r²SCAN relaxed the cells to zero pressure, though a cube keeps a shear stress of about 1 GPa, and aged them: it put a vacancy (neutral, and +2) or a proton at each O, or a hydride beside each metal atom, relaxed, undid that and relaxed again, and kept any form that was over 0.04 eV lower with no O–O or metal–metal bond. A wider search can still find lower ones. A sputtered or ALD film isn't made so, and its structure may differ.", "known_errors": "At three sites in r²SCAN with a whole hole, a 3×3×3 mesh in place of the four k-points changed the cross-section by 1% on average, and moved the edge and peaks by at most 0.1 eV, though a faint peak can come or go. No larger cell was tried, and no second code has repeated a spectrum.", "lab_check": "Six measured peaks of crystalline β-Ga₂O₃, In₂O₃ and Mg(OH)₂ were compared with our nearest ones. On the scale that we had fixed beforehand, from the highest peaks of ZnO and MgO, r²SCAN's with a whole hole were 1.0 eV off on average, or 30% of the peaks' spacing, which misses our bar of 15%. That matched different peaks of MgO, so after seeing the spectra we set the scale here on ZnO alone. On it the miss is 0.5 eV (15%) with a whole hole in either functional, which is no fresh test. Half a hole does as well on the oxides, but gives no separate first peak in the hydroxide. The heights weren't checked, and we found no measured spectrum of a film like these or of a defect.", "series": "O K edges: perfect cells of amorphous In–Ga–Zn oxide (In:Ga:Zn = 5:1:3)", "cell": {"name": "cell 2", "atoms": "In40 Ga8 Zn24 O96", "side_Å": 12.97, "film's_density_g/cm³": 6.31}, "atoms": [{"O": "atom 104", "neighbours_(and_how_many_O_each_metal_has)": "Zn at 1.88 Å (4 O), Ga at 1.90 Å (4 O), Zn at 1.96 Å (4 O), Zn at 2.04 Å (4 O)", "initial-state_shift_in_r²SCAN_eV": 0.57, "cross-section_in_Mb_at_every_0.5_eV_from_528_eV": {"r²SCAN, whole hole": "0.00 0.00 0.00 0.00 0.00 0.00 0.00 0.02 0.05 0.11 0.22 0.37 0.60 0.90 1.16 1.34 1.31 1.17 1.03 0.94 0.86 0.83 0.79 0.63 0.51 0.45 0.45 0.48 0.44 0.39 0.36 0.33 0.34 0.37 0.39 0.39 0.36 0.35 0.35 0.35 0.37"}, "peaks_in_eV_(and_Mb)": {"r²SCAN, whole hole": "535.7 (1.35), 541.4 (0.48), 545.2 (0.40)", "r²SCAN, half a hole": "536.3 (1.31), 544.8 (0.48)", "LAK, whole hole": "535.5 (1.28), 541.4 (0.47), 545.2 (0.38)"}, "edge_eV": {"r²SCAN, whole hole": 533.12, "r²SCAN, half a hole": 533.13, "LAK, whole hole": 533.01}, "mean_energy_eV": {"r²SCAN, whole hole": 538.9, "r²SCAN, half a hole": 539.29, "LAK, whole hole": 538.84}}, {"O": "atom 74", "neighbours_(and_how_many_O_each_metal_has)": "Zn at 1.99 Å (4 O), In at 2.13 Å (6 O), In at 2.21 Å (5 O), In at 2.31 Å (6 O)", "initial-state_shift_in_r²SCAN_eV": -0.12, "cross-section_in_Mb_at_every_0.5_eV_from_528_eV": {"r²SCAN, whole hole": "0.00 0.00 0.00 0.00 0.01 0.04 0.12 0.27 0.45 0.61 0.81 1.02 0.97 0.71 0.56 0.49 0.55 0.69 0.83 0.85 0.83 0.85 0.80 0.68 0.57 0.48 0.43 0.41 0.37 0.30 0.27 0.28 0.30 0.30 0.30 0.31 0.34 0.36 0.37 0.39 0.40"}, "peaks_in_eV_(and_Mb)": {"r²SCAN, whole hole": "533.7 (1.05), 537.3 (0.86)", "r²SCAN, half a hole": "533.6 (1.08), 538.1 (1.03)", "LAK, whole hole": "533.7 (1.02), 537.3 (0.81)"}, "edge_eV": {"r²SCAN, whole hole": 531.45, "r²SCAN, half a hole": 531.15, "LAK, whole hole": 531.37}, "mean_energy_eV": {"r²SCAN, whole hole": 538.32, "r²SCAN, half a hole": 538.44, "LAK, whole hole": 538.32}}, {"O": "atom 101", "neighbours_(and_how_many_O_each_metal_has)": "Zn at 1.96 Å (4 O), Zn at 2.02 Å (5 O), In at 2.13 Å (6 O), In at 2.16 Å (6 O)", "initial-state_shift_in_r²SCAN_eV": -0.16, "cross-section_in_Mb_at_every_0.5_eV_from_528_eV": {"r²SCAN, whole hole": "0.00 0.00 0.00 0.00 0.00 0.01 0.05 0.14 0.27 0.39 0.55 0.72 0.81 0.83 0.85 0.86 0.81 0.81 0.93 0.99 0.94 0.80 0.69 0.63 0.63 0.63 0.60 0.54 0.47 0.41 0.36 0.30 0.24 0.23 0.24 0.26 0.28 0.29 0.29 0.31 0.33"}, "peaks_in_eV_(and_Mb)": {"r²SCAN, whole hole": "535.4 (0.86), 537.5 (0.99)", "r²SCAN, half a hole": "537.6 (1.21)", "LAK, whole hole": "535.3 (0.86), 537.4 (0.96)"}, "edge_eV": {"r²SCAN, whole hole": 531.94, "r²SCAN, half a hole": 531.8, "LAK, whole hole": 531.91}, "mean_energy_eV": {"r²SCAN, whole hole": 538.44, "r²SCAN, half a hole": 538.74, "LAK, whole hole": 538.41}}, {"O": "atom 92", "neighbours_(and_how_many_O_each_metal_has)": "Ga at 1.84 Å (4 O), In at 2.09 Å (5 O), In at 2.14 Å (6 O)", "initial-state_shift_in_r²SCAN_eV": 0.13, "cross-section_in_Mb_at_every_0.5_eV_from_528_eV": {"r²SCAN, whole hole": "0.00 0.00 0.00 0.00 0.00 0.01 0.02 0.07 0.17 0.36 0.63 0.92 1.13 1.11 0.98 0.87 0.83 0.92 0.93 0.76 0.58 0.51 0.54 0.61 0.62 0.57 0.48 0.40 0.39 0.40 0.37 0.35 0.30 0.26 0.22 0.22 0.22 0.22 0.22 0.22 0.24"}, "peaks_in_eV_(and_Mb)": {"r²SCAN, whole hole": "534.2 (1.15), 536.7 (0.95), 539.8 (0.63)", "r²SCAN, half a hole": "534.3 (1.08), 536.8 (1.21), 539.6 (0.83)", "LAK, whole hole": "534.2 (1.16), 536.7 (0.92), 539.9 (0.61)"}, "edge_eV": {"r²SCAN, whole hole": 532.24, "r²SCAN, half a hole": 532.2, "LAK, whole hole": 532.23}, "mean_energy_eV": {"r²SCAN, whole hole": 538.07, "r²SCAN, half a hole": 538.4, "LAK, whole hole": 538.02}}, {"O": "atom 76", "neighbours_(and_how_many_O_each_metal_has)": "Zn at 1.91 Å (4 O), Zn at 1.99 Å (5 O), In at 2.13 Å (5 O), Zn at 2.35 Å (5 O)", "initial-state_shift_in_r²SCAN_eV": -0.1, "cross-section_in_Mb_at_every_0.5_eV_from_528_eV": {"r²SCAN, whole hole": "0.00 0.00 0.00 0.00 0.01 0.03 0.10 0.26 0.45 0.61 0.71 0.82 0.98 1.03 1.00 0.94 0.80 0.69 0.66 0.64 0.64 0.63 0.59 0.51 0.48 0.47 0.44 0.41 0.39 0.36 0.35 0.32 0.30 0.32 0.34 0.34 0.35 0.36 0.38 0.40 0.42"}, "peaks_in_eV_(and_Mb)": {"r²SCAN, whole hole": "534.4 (1.03)", "r²SCAN, half a hole": "534.3 (1.09)", "LAK, whole hole": "534.3 (1.01)"}, "edge_eV": {"r²SCAN, whole hole": 531.47, "r²SCAN, half a hole": 531.35, "LAK, whole hole": 531.37}, "mean_energy_eV": {"r²SCAN, whole hole": 538.26, "r²SCAN, half a hole": 538.42, "LAK, whole hole": 538.24}}, {"O": "atom 129", "neighbours_(and_how_many_O_each_metal_has)": "In at 2.13 Å (6 O), In at 2.25 Å (5 O), In at 2.28 Å (6 O), In at 2.30 Å (6 O)", "initial-state_shift_in_r²SCAN_eV": -0.39, "cross-section_in_Mb_at_every_0.5_eV_from_528_eV": {"r²SCAN, whole hole": "0.00 0.00 0.00 0.00 0.02 0.07 0.20 0.38 0.64 0.94 1.06 0.84 0.55 0.46 0.47 0.47 0.51 0.67 0.82 0.79 0.73 0.77 0.78 0.76 0.69 0.54 0.42 0.34 0.30 0.31 0.33 0.34 0.35 0.39 0.44 0.45 0.40 0.36 0.35 0.34 0.31"}, "peaks_in_eV_(and_Mb)": {"r²SCAN, whole hole": "532.9 (1.06), 537.1 (0.83), 538.8 (0.79), 545.3 (0.45)", "r²SCAN, half a hole": "532.9 (1.17), 539.3 (1.02), 545.0 (0.52)", "LAK, whole hole": "532.9 (1.02), 537.1 (0.79), 539.3 (0.74), 545.2 (0.45)"}, "edge_eV": {"r²SCAN, whole hole": 531.15, "r²SCAN, half a hole": 530.97, "LAK, whole hole": 531.11}, "mean_energy_eV": {"r²SCAN, whole hole": 538.36, "r²SCAN, half a hole": 538.43, "LAK, whole hole": 538.37}}, {"O": "atom 158", "neighbours_(and_how_many_O_each_metal_has)": "Ga at 1.85 Å (4 O), Zn at 1.97 Å (4 O), In at 2.24 Å (6 O), Zn at 2.47 Å (4 O)", "initial-state_shift_in_r²SCAN_eV": 0.41, "cross-section_in_Mb_at_every_0.5_eV_from_528_eV": {"r²SCAN, whole hole": "0.00 0.00 0.00 0.00 0.00 0.01 0.03 0.10 0.25 0.52 0.77 0.91 0.96 0.94 0.89 0.84 0.86 0.95 1.03 0.97 0.82 0.69 0.60 0.56 0.50 0.44 0.37 0.32 0.31 0.31 0.27 0.25 0.26 0.29 0.29 0.29 0.30 0.31 0.32 0.33 0.33"}, "peaks_in_eV_(and_Mb)": {"r²SCAN, whole hole": "534.0 (0.96), 537.0 (1.03)", "r²SCAN, half a hole": "534.5 (0.93), 537.1 (1.32)", "LAK, whole hole": "534.1 (0.93), 537.1 (0.98)"}, "edge_eV": {"r²SCAN, whole hole": 532.0, "r²SCAN, half a hole": 531.92, "LAK, whole hole": 531.94}, "mean_energy_eV": {"r²SCAN, whole hole": 538.12, "r²SCAN, half a hole": 538.4, "LAK, whole hole": 538.1}}, {"O": "atom 143", "neighbours_(and_how_many_O_each_metal_has)": "In at 2.03 Å (6 O), In at 2.08 Å (6 O), Zn at 2.11 Å (5 O), In at 2.27 Å (6 O)", "initial-state_shift_in_r²SCAN_eV": 0.11, "cross-section_in_Mb_at_every_0.5_eV_from_528_eV": {"r²SCAN, whole hole": "0.00 0.00 0.00 0.00 0.01 0.04 0.10 0.22 0.45 0.75 1.04 1.02 0.74 0.52 0.53 0.68 0.75 0.67 0.63 0.64 0.59 0.54 0.57 0.60 0.59 0.56 0.56 0.57 0.59 0.60 0.56 0.46 0.39 0.34 0.31 0.30 0.31 0.32 0.32 0.30 0.31"}, "peaks_in_eV_(and_Mb)": {"r²SCAN, whole hole": "533.2 (1.08), 535.9 (0.75), 539.5 (0.60), 542.4 (0.60)", "r²SCAN, half a hole": "533.3 (1.13), 535.9 (0.80), 542.3 (0.81)", "LAK, whole hole": "533.2 (1.01), 535.8 (0.75), 539.6 (0.57), 542.4 (0.59)"}, "edge_eV": {"r²SCAN, whole hole": 531.57, "r²SCAN, half a hole": 531.44, "LAK, whole hole": 531.5}, "mean_energy_eV": {"r²SCAN, whole hole": 538.52, "r²SCAN, half a hole": 538.64, "LAK, whole hole": 538.5}}], "mean_spectrum_of_those_atoms": {"cross-section_in_Mb_at_every_0.5_eV_from_528_eV": {"r²SCAN, whole hole": "0.00 0.00 0.00 0.00 0.01 0.03 0.08 0.18 0.34 0.54 0.72 0.83 0.84 0.81 0.80 0.81 0.80 0.82 0.86 0.82 0.75 0.70 0.67 0.62 0.57 0.52 0.47 0.44 0.41 0.39 0.36 0.33 0.31 0.31 0.32 0.32 0.32 0.32 0.32 0.33 0.34", "r²SCAN, half a hole": "0.00 0.00 0.00 0.01 0.02 0.06 0.13 0.22 0.36 0.53 0.70 0.81 0.84 0.82 0.81 0.84 0.88 0.96 1.02 1.00 0.94 0.90 0.88 0.84 0.76 0.67 0.61 0.57 0.54 0.50 0.45 0.40 0.38 0.38 0.37 0.37 0.37 0.36 0.37 0.37 0.38", "LAK, whole hole": "0.00 0.00 0.00 0.00 0.01 0.03 0.09 0.20 0.35 0.54 0.71 0.81 0.83 0.81 0.80 0.80 0.77 0.79 0.82 0.79 0.71 0.67 0.64 0.60 0.55 0.50 0.45 0.42 0.40 0.38 0.36 0.33 0.31 0.31 0.31 0.31 0.31 0.32 0.32 0.32 0.33"}, "peaks_in_eV_(and_Mb)": {"r²SCAN, whole hole": "533.8 (0.85), 537.0 (0.86)", "r²SCAN, half a hole": "537.1 (1.03)", "LAK, whole hole": "533.9 (0.83), 537.0 (0.82)"}, "edge_eV": {"r²SCAN, whole hole": 531.74, "r²SCAN, half a hole": 531.61, "LAK, whole hole": 531.69}, "mean_energy_eV": {"r²SCAN, whole hole": 538.38, "r²SCAN, half a hole": 538.6, "LAK, whole hole": 538.35}}, "run_times": ["r²SCAN ground state, with core levels and field gradients, in VASP (168 atoms): 593 s on 16 vCPUs (Intel Xeon).", "r²SCAN single point with a core hole, and its absorption at that density, in VASP, 8 runs (168 atoms): 1,317 to 3,171 s each on 16 vCPUs (AMD EPYC, Intel Xeon).", "r²SCAN single point with half a core hole, and its absorption at that density, in VASP, 8 runs (168 atoms): 1,523 to 2,804 s each on 16 vCPUs (AMD EPYC, Intel Xeon).", "LAK single point with a core hole, and its absorption at that density, in VASP, 8 runs (168 atoms): 1,878 to 3,084 s each on 16 vCPUs (AMD EPYC, Intel Xeon).", "LAK ground state, with core levels and field gradients, in VASP (168 atoms): 1,091 s on 16 vCPUs (AMD EPYC)."]}